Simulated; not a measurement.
{"formula": "Dy2Cu(SO4)2(TeO3)2", "space_group": "P-1", "property": "phonon spectrum", "method": {"name": "harmonic phonons by finite displacements in r²SCAN", "program": "Our DFT code for the forces and phonopy 4.13 for the interpolation, with our own scripts for the force constants and sums", "known_error": "In our tests of r²SCAN on magnetic insulators, mostly with a U, the highest optical frequency at Γ, without any longitudinal shift, was typically 1% from the measured one and at worst 35% (17 crystals), and the entropy, which lacks the spins' part, up to 22% too low (4)."}, "notes": ["The force constants are from frozen waves at 8 distinct wavevectors, on a superlattice that is at least 10 Å across.", "The LO–TO splitting is from Born charges and ε∞ found by perturbation theory in our DFT code with PBEsol+U, on the crystal as relaxed in PBEsol+U, with a U of 7 eV on Cu, so the longitudinal modes and the highest frequency are less sure than the rest.", "The optical frequencies at Γ are without the shift of the longitudinal modes.", "The sums over the modes are given whether or not the crystal survives to each temperature, and leave out anharmonicity, thermal expansion and the spins' part.", "The sums also lack the part of the 4f electrons that are held in the core.", "An instability between the calculated wavevectors could be missed, as could a weak one to a uniform strain.", "The Debye temperature is that of a Debye spectrum with the same mean frequency, and can lie far from the usual one, which rests on the sound waves.", "The dispersion's lines are in the reciprocal axes of the conventional cell, and run from Γ up to the wave that doubles the primitive cell. A point with * is interpolated, which is least sure for the lowest branches, and can make a real mode imaginary. At ζ = 0 the longitudinal modes have their shift for that direction.", "Wavevectors q are in the reciprocal axes of the conventional cell.", "Our tests of these vibrations against measurement had no crystal with a partly filled 4f shell in the core.", "The values leave out spin–orbit coupling.", "The remaining notes are on the crystal's structure and ground state.", "Dy is calculated as trivalent, with its 4f electrons held in the core, so their moment and levels are left out. Its PAW file is pslibrary's, regenerated with an added f projector that was set by agreement with VASP.", "The ground state's values with spin–orbit coupling are our DFT code's without it, plus the changes that VASP finds in r²SCAN, since our DFT code can't add it with our PAW files that hold 4f electrons in the core.", "r²SCAN can choose the wrong magnetic order, or give one to a crystal that really has none."], "caution": "The crystal's structure or ground state is in some doubt; see the notes after the results.", "structure": {"cell": {"a": 5.159, "b": 7.832, "c": 8.118, "alpha": 62.38, "beta": 74.08, "gamma": 85.28}, "sites": [["Dy", "2i", 0.066, 0.2501, 0.5209], ["Cu", "1a", 0, 0, 0], ["Te", "2i", 0.4926, 0.7273, 0.1531], ["S", "2i", 0.257, 0.7459, 0.7504], ["O", "2i", 0.1413, 0.743, 0.9371], ["O", "2i", 0.1485, 0.5837, 0.7385], ["O", "2i", 0.1763, 0.921, 0.5934], ["O", "2i", 0.2524, 0.9275, 0.1569], ["O", "2i", 0.2536, 0.5591, 0.3888], ["O", "2i", 0.2708, 0.1866, 0.7562], ["O", "2i", 0.4469, 0.2599, 0.287]], "relaxed_in": "r²SCAN", "starting_structure": "a measured one from the Crystallography Open Database"}, "values": {"has_imaginary_modes": false, "highest_frequency_cm-1": 1247, "optical_frequencies_at_gamma_cm-1": [74, 92, 94, 100, 105, 116, 125, 132, 136, 138, 151, 160, 165, 168, 173, 178, 184, 190, 190, 198, 208, 211, 213, 229, 230, 253, 270, 285, 316, 329, 370, 396, 398, 429, 433, 440, 461, 492, 496, 496, 577, 592, 598, 598, 611, 623, 658, 660, 689, 700, 749, 765, 990, 1007, 1051, 1080, 1116, 1123, 1180, 1188], "highest_longitudinal_frequency_at_gamma_cm-1": 1247, "frequencies_at_zone_boundary_cm-1": {"q = (0, 1/2, 0)": [38, 51, 59, 68, 89, 93, 98, 106, 119, 123, 135, 137, 140, 153, 163, 164, 169, 172, 175, 179, 193, 194, 206, 208, 212, 217, 218, 227, 258, 273, 289, 332, 342, 361, 406, 415, 419, 428, 432, 481, 487, 497, 497, 586, 588, 597, 603, 623, 634, 660, 664, 698, 714, 746, 769, 997, 1005, 1080, 1086, 1118, 1125, 1168, 1206], "q = (0, 1/2, 1/2)": [39, 53, 56, 80, 86, 97, 98, 112, 116, 127, 136, 138, 143, 146, 148, 161, 164, 165, 178, 185, 190, 192, 196, 214, 217, 224, 229, 239, 253, 277, 284, 323, 333, 368, 396, 402, 429, 434, 439, 457, 492, 493, 520, 577, 592, 598, 608, 614, 625, 660, 668, 691, 701, 766, 766, 991, 1007, 1055, 1082, 1117, 1123, 1179, 1245], "q = (0, 0, 1/2)": [52, 59, 64, 74, 75, 93, 102, 114, 117, 122, 128, 138, 142, 144, 154, 161, 167, 171, 174, 180, 185, 192, 206, 208, 220, 224, 227, 238, 261, 274, 292, 329, 330, 362, 412, 414, 418, 430, 431, 482, 489, 491, 499, 586, 587, 595, 599, 626, 634, 661, 665, 694, 706, 754, 775, 998, 1006, 1067, 1079, 1115, 1125, 1184, 1217], "q = (1/2, 1/2, 1/2)": [59, 69, 75, 82, 90, 100, 100, 112, 126, 127, 133, 135, 136, 145, 151, 164, 165, 168, 171, 185, 187, 206, 208, 215, 220, 223, 223, 245, 258, 272, 289, 290, 335, 358, 410, 418, 418, 434, 453, 460, 477, 496, 514, 585, 590, 595, 597, 635, 647, 660, 660, 673, 739, 753, 753, 993, 1003, 1052, 1079, 1145, 1166, 1172, 1181], "q = (1/2, 0, 0)": [64, 71, 75, 85, 99, 104, 110, 113, 123, 126, 128, 129, 131, 150, 151, 159, 163, 172, 180, 181, 194, 196, 207, 213, 214, 226, 228, 245, 253, 271, 287, 298, 332, 360, 407, 415, 417, 435, 457, 459, 477, 496, 510, 587, 590, 598, 598, 635, 651, 662, 662, 673, 735, 754, 756, 993, 1003, 1051, 1078, 1140, 1168, 1177, 1181], "q = (1/2, 0, 1/2)": [69, 72, 74, 82, 87, 92, 101, 109, 114, 117, 131, 132, 143, 147, 159, 164, 164, 172, 173, 179, 194, 201, 202, 213, 222, 224, 234, 251, 261, 269, 284, 290, 333, 385, 393, 402, 424, 432, 456, 457, 485, 494, 513, 581, 593, 595, 601, 634, 636, 654, 663, 701, 729, 745, 759, 995, 1001, 1052, 1072, 1142, 1166, 1172, 1191], "q = (1/2, 1/2, 0)": [73, 77, 79, 81, 99, 101, 103, 106, 112, 121, 131, 132, 135, 150, 154, 165, 166, 169, 178, 179, 190, 199, 207, 207, 222, 226, 226, 250, 262, 268, 289, 291, 333, 380, 392, 404, 429, 429, 458, 464, 481, 499, 502, 581, 593, 595, 597, 634, 637, 656, 667, 698, 727, 749, 755, 995, 1001, 1053, 1072, 1148, 1168, 1169, 1183]}, "dispersion_cm-1": {"(ζ, 0, 0)": {"ζ = 0": [0, 0, 0, 74, 92, 94, 100, 105, 116, 125, 132, 136, 143, 151, 160, 168, 173, 176, 179, 185, 190, 191, 198, 208, 213, 222, 229, 234, 260, 270, 306, 319, 329, 370, 397, 399, 429, 433, 459, 461, 495, 496, 505, 578, 592, 598, 599, 619, 623, 660, 667, 701, 728, 749, 765, 990, 1007, 1051, 1080, 1116, 1160, 1180, 1195], "ζ = 1/4*": [40, 45, 63, 82, 92, 98, 104, 112, 122, 125, 129, 136, 139, 140, 157, 163, 170, 173, 174, 180, 193, 196, 200, 211, 214, 220, 232, 246, 266, 273, 285, 304, 334, 367, 401, 405, 425, 434, 456, 464, 483, 496, 510, 582, 592, 597, 599, 625, 634, 661, 664, 690, 735, 747, 763, 992, 1005, 1051, 1080, 1127, 1168, 1174, 1189], "ζ = 1/2": [64, 71, 75, 85, 99, 104, 110, 113, 123, 126, 128, 129, 131, 150, 151, 159, 163, 172, 180, 181, 194, 196, 207, 213, 214, 226, 228, 245, 253, 271, 287, 298, 332, 360, 407, 415, 417, 435, 457, 459, 477, 496, 510, 587, 590, 598, 598, 635, 651, 662, 662, 673, 735, 754, 756, 993, 1003, 1051, 1078, 1140, 1168, 1177, 1181]}, "(0, ζ, 0)": {"ζ = 0": [0, 0, 0, 74, 92, 95, 101, 105, 116, 132, 133, 136, 140, 151, 161, 165, 168, 173, 180, 188, 190, 198, 200, 209, 213, 214, 229, 233, 254, 270, 291, 329, 348, 370, 398, 405, 429, 433, 441, 461, 492, 496, 500, 578, 592, 598, 603, 623, 634, 660, 662, 701, 714, 749, 765, 995, 1007, 1080, 1085, 1116, 1123, 1180, 1195], "ζ = 1/4*": [25, 33, 49, 72, 81, 91, 101, 113, 122, 124, 130, 138, 141, 154, 161, 165, 167, 170, 178, 185, 190, 198, 204, 208, 212, 214, 225, 230, 255, 273, 290, 330, 346, 365, 403, 409, 423, 431, 436, 470, 492, 494, 500, 581, 591, 596, 603, 623, 634, 659, 664, 699, 714, 747, 768, 996, 1006, 1080, 1086, 1117, 1124, 1173, 1202], "ζ = 1/2": [38, 51, 59, 68, 89, 93, 98, 106, 119, 123, 135, 137, 140, 153, 163, 164, 169, 172, 175, 179, 193, 194, 206, 208, 212, 217, 218, 227, 258, 273, 289, 332, 342, 361, 406, 415, 419, 428, 432, 481, 487, 497, 497, 586, 588, 597, 603, 623, 634, 660, 664, 698, 714, 746, 769, 997, 1005, 1080, 1086, 1118, 1125, 1168, 1206]}, "(0, 0, ζ)": {"ζ = 0": [0, 0, 0, 74, 92, 96, 101, 105, 116, 126, 132, 136, 138, 151, 164, 167, 168, 173, 184, 185, 190, 190, 198, 211, 213, 222, 229, 241, 253, 270, 294, 329, 330, 370, 398, 404, 429, 433, 445, 461, 493, 496, 504, 578, 592, 598, 599, 623, 636, 660, 660, 700, 701, 765, 765, 996, 1007, 1062, 1080, 1116, 1123, 1180, 1219], "ζ = 1/4*": [29, 36, 46, 76, 86, 92, 103, 112, 118, 122, 129, 135, 137, 150, 160, 163, 169, 174, 178, 181, 187, 192, 202, 210, 215, 225, 226, 241, 256, 272, 293, 329, 331, 365, 403, 410, 425, 432, 436, 471, 490, 496, 501, 581, 591, 596, 599, 624, 635, 659, 663, 696, 704, 758, 772, 997, 1006, 1064, 1080, 1116, 1124, 1182, 1218], "ζ = 1/2": [52, 59, 64, 74, 75, 93, 102, 114, 117, 122, 128, 138, 142, 144, 154, 161, 167, 171, 174, 180, 185, 192, 206, 208, 220, 224, 227, 238, 261, 274, 292, 329, 330, 362, 412, 414, 418, 430, 431, 482, 489, 491, 499, 586, 587, 595, 599, 626, 634, 661, 665, 694, 706, 754, 775, 998, 1006, 1067, 1079, 1115, 1125, 1184, 1217]}}, "density_of_states": {"bin_width_cm-1": 100, "percent_of_modes": [9, 25, 15, 5, 12, 7, 9, 5, 0, 2, 5, 6, 1]}, "mean_frequency_cm-1": 424, "mean_frequency_by_element_cm-1": {"Dy": 131, "Cu": 207, "Te": 187, "S": 686, "O": 479}, "debye_temperature_of_the_mean_frequency_K": 814, "widest_gap_cm-1": 215, "branch_groups": [{"branches": 33, "range_cm-1": [0, 349], "kinetic_energy_percent": {"O": 52, "Dy": 18, "Te": 16}}, {"branches": 1, "range_cm-1": [358, 385], "kinetic_energy_percent": {"O": 93}}, {"branches": 9, "range_cm-1": [392, 527], "kinetic_energy_percent": {"O": 94}}, {"branches": 12, "range_cm-1": [577, 775], "kinetic_energy_percent": {"O": 85, "S": 11}}, {"branches": 2, "range_cm-1": [990, 1007], "kinetic_energy_percent": {"O": 96}}, {"branches": 2, "range_cm-1": [1050, 1091], "kinetic_energy_percent": {"O": 61, "S": 39}}, {"branches": 4, "range_cm-1": [1115, 1247], "kinetic_energy_percent": {"O": 56, "S": 43}}], "zero_point_energy_meV_per_atom": 78.9, "vibrational_free_energy_meV_per_atom": {"50 K": 79, "100 K": 77, "200 K": 67, "298 K": 49, "600 K": -37, "1000 K": -205}, "vibrational_entropy_J_per_K_mol_atoms": {"50 K": 1.7, "100 K": 5.8, "200 K": 13.6, "298 K": 20.0, "600 K": 34.1, "1000 K": 45.9}, "isochoric_heat_capacity_J_per_K_mol_atoms": {"50 K": 3.6, "100 K": 8.5, "200 K": 14.2, "298 K": 17.6, "600 K": 22.2, "1000 K": 23.8}, "isochoric_specific_heat_at_298_K_J_per_g_K": 0.397, "mean_on_site_force_constant_N_per_m": {"Dy": 209, "Cu": 206, "Te": 462, "S": 1232, "O": 302}, "rms_displacement_along_one_axis_at_298_K_Å": {"Dy": 0.077, "Cu": 0.085, "Te": 0.079, "S": 0.08, "O": 0.104}, "rms_displacement_along_one_axis_at_0_K_Å": {"Dy": 0.032, "Cu": 0.041, "Te": 0.034, "S": 0.041, "O": 0.06}, "rms_displacement_by_axis_at_298_K_Å": {"Dy": {"a": 0.078, "b": 0.075, "c": 0.08}, "Cu": {"a": 0.073, "b": 0.097, "c": 0.09}, "Te": {"a": 0.072, "b": 0.082, "c": 0.079}, "S": {"a": 0.084, "b": 0.078, "c": 0.079}, "O": {"a": 0.104, "b": 0.104, "c": 0.103}}}, "ground_state": {"method": "r²SCAN", "program": "our DFT code", "energy_above_hull_meV_per_atom": 0, "magnetic_order_without_4f_moments": "antiferromagnetic"}, "notes_on_the_results": {"notes": ["The zone's boundary is listed only where a wave doubles the cell. The softest mode there has 36% of its kinetic energy on Dy, 26% on O and 22% on Te. O moves furthest.", "The forces are those of its calculated antiferromagnetic order at 0 K.", "The remaining notes are on the crystal's structure and ground state.", "Without a U, the gap in r²SCAN of a compound with moments on an open d shell can be several times too narrow."]}, "run_times": {"this_property": ["Our DFT code, r²SCAN single point, 308 runs (spin-polarised): from 48 s (42 atoms, 48 k-points) to 3.4 min (84 atoms, 24 k-points) on 16 vCPUs, summing to 9.2 h.", "Our DFT code, PBEsol+U single point, 3 runs (42 atoms, spin-polarised): from 21 s (18 k-points) to 81 s (80 k-points) on 16 vCPUs (AMD EPYC), summing to 2.1 min.", "Our DFT code, PBEsol+U search for the lowest filling of the orbitals (42 atoms, 8 k-points, spin-polarised, light settings): 28 s on 4 vCPUs (AMD EPYC).", "Our DFT code, PBEsol+U relaxation (42 atoms, 18 k-points, spin-polarised, 11 steps): 3.7 min on 16 vCPUs (AMD EPYC).", "Our DFT code, PBEsol+U single point with band energies, 2 runs (42 atoms, 80 k-points, spin-polarised): 93 s (bands at 45 k-points) and 2.1 min (bands at 87 k-points) on 16 vCPUs (AMD EPYC).", "Our DFT code, PBEsol+U DFPT permittivity and Born charges with their ground state (42 atoms, 32 k-points, 32-point k-mesh for the field's response in a reduced basis, spin-polarised): 8.7 min on 32 vCPUs (AMD EPYC).", "phonopy, phonon spectrum and thermal properties from given force constants (21 atoms): 9 s on 4 vCPUs (AMD EPYC).", "phonopy, phonon density of states from given force constants (21 atoms): 5 s on 4 vCPUs (AMD EPYC).", "phonopy, phonon dispersion from given force constants (21 atoms): 2 s on 4 vCPUs (AMD EPYC).", "Together these used 154 vCPU-hours."]}}